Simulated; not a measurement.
{"formula": "K2Zn3RhF12", "space_group": "C2/m", "property": "Bader charges", "method": {"name": "r²SCAN, with Bader's analysis of the density", "program": "our DFT code", "known_error": "In our tests on over 100 crystals, our DFT code's and VASP's mean charges of an element differed by 0.01 e in the median, and by about 0.3 e at most, in perchlorates, where our DFT code's match a calculation with all the electrons."}, "notes": ["Sites are numbered by element in the order of the structure's list, and are given only where an element's atoms differ by 0.05 e or more.", "A Bader charge is not an oxidation state: in a salt it's usually smaller, and in an alloy it also counts how the atoms share the space.", "Our own script averages the atoms' charges, and gives any maximum of the density on a bond between two like atoms of a non-metal or metalloid to those atoms.", "Electrons between the atoms, as in an electride, count as an atom's unless the density has a maximum there.", "The remaining notes are on the crystal's structure and ground state.", "Without a U, r²SCAN can turn an insulating oxide or halide with moments into a metal.", "r²SCAN can give a metal moments that are too large, or that the real one lacks, and can choose the wrong order."], "caution": "The crystal's structure or ground state is in some doubt; see the notes after the results.", "values": {"mean_charges_e": {"K": 0.93, "Zn": 1.54, "Rh": 1.99, "F": -0.71}, "charges_of_unlike_sites_e": {"F1": -0.66, "F2": -0.78, "F3": -0.62, "F4": -0.77}, "mean_basin_volumes_Å3": {"K": 22.4, "Zn": 8.5, "Rh": 10.7, "F": 15.1}}, "structure": {"cell": {"a": 12.465, "b": 7.306, "c": 7.561, "beta": 124.22}, "sites": [["K", "4i", 0.3604, 0, 0.7138], ["Zn", "2a", 0, 0, 0], ["Zn", "4e", 0.25, 0.25, 0], ["Rh", "2c", 0, 0, 0.5], ["F", "4i", 0.0738, 0, 0.3304], ["F", "4i", 0.3227, 0, 0.0546], ["F", "8j", 0.1242, 0.1856, 0.667], ["F", "8j", 0.1259, 0.1966, 0.0727]], "relaxed_in": "r²SCAN", "starting_structure": "a calculated one from the Alexandria database"}, "ground_state": {"method": "r²SCAN", "program": "our DFT code", "energy_above_hull_meV_per_atom": 71, "magnetic_order": "ferromagnetic", "kind_of_order_is_decided_in_this_method": false}, "notes_on_the_results": {"notes": ["The basins leave out 8% of the cell, where the density is under 0.001 electrons per bohr³.", "The remaining notes are on the crystal's structure and ground state.", "The crystal's relaxation moved far from the starting structure.", "The crystal's relaxation began in space group R-3m with 18 atoms in the primitive cell, and didn't keep that symmetry.", "The magnetic order is undecided, since the lowest states are too close to rank with confidence. The spins lie 7.2 Å or more apart and hardly couple, so they would be paramagnetic at all but the lowest temperatures.", "The ground state's Fermi level lies about 0.1 eV below a gap of about 2.2 eV, with 1 hole between them for every 18 atoms.", "The ground state leaves out spin–orbit coupling, which is strong on Rh, and can change or remove the moments, and with them the order and any gap."]}, "run_times": {"this_property": ["Our DFT code, r²SCAN single point with Bader charges (18 atoms, 336 k-points, spin-polarised): 62 s on 16 vCPUs (Intel Xeon)."]}}